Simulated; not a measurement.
{"what": "the C 1s XPS line at a defect", "defect": "C in place of Si (an antisite)", "place": "5.8 Å into the 4H-SiC from interface 1, the Si face, (0001), of 4H-SiC under nitrided SiO₂", "stack": "nitrided SiO₂ on the polar faces of 4H-SiC", "model": "The clean cell has 283 atoms and is 11.1 × 11.1 Å in the plane. It repeats 15 Å of 4H-SiC and 12 Å of amorphous SiO₂, with no vacuum. In the plane the 4H-SiC has r²SCAN's lattice constant (a = 3.078 Å). The film is one small, fully bonded network of about 2.3 g/cm³, which stands in for the glass. It has five N atoms near interface 1, but its band edges and permittivity are taken as the pure oxide's. Interface 1 has six Si–O and five Si–N bonds to the film, with one C adatom on three Si. Interface 2 has three C–Si and three C–O bonds to the film, with eight threefold N atoms in place of C. The cell is one of 48 networks that were annealed by switching bonds under a model of springs, with three H atoms on chosen sorts of site. The learned potential PET-MAD relaxed the lowest, and r²SCAN chose among eight for a low energy, a clean gap, a small field in the channel and a usual density. The cell was aged until 47 anneals and pushes with PET-MAD proposed nothing that r²SCAN put 0.01 eV lower. r²SCAN then relaxed its atoms and its period. A real interface has many local structures, and this is only one.", "method": "XPS binding energies by ΔSCF in VASP 6.6.1, with plane waves to 420 eV and PAW potentials, in the screened hybrid HSE06, the meta-GGA r²SCAN and the GGA PBEsol, each self-consistent. A binding energy is the total energy with one core electron taken from one atom, less the ground state's, with the atoms held. The valence electrons relax about the hole. The hole is spherical and has no spin, and the other core electrons are frozen, so there are no multiplets, spin–orbit splittings, satellites or widths. The structures were relaxed beforehand in our DFT code's HSE06. The runs have the one k-point (¼, ¼, ¼). The electron leaves the cell, and the hole's periodic images are removed by this study's own solution of Komsa and Pasquarello's model, with the layers' calculated optical permittivities. That leaves a lone hole at its nearest interface, with the thick layer on each side going on for ever, and with any layer of under 8.5 Å between them as it is. No layer has free carriers. The defect has the lowest form that a search found near its site, from starts that were built by rule or proposed by learned potentials. It's named as it was built, and its bonds show what it became. Only a few of the added and near atoms have a hole. Most near ones were picked for a bond to an added atom or for the largest change of their potential in our DFT code, so they aren't typical. Each charge has the spin that a search for lower electronic states found in our DFT code, and keeps it with the hole. Of the charges that stayed at the defect, those given are up to three that HSE06 has lowest as the Fermi level crosses the gap of 4H-SiC, with the one at its top, and the neutral one of a bare O vacancy. None under −4 was tried, and those over +4 only for some impurities and added protons. The defect's own images are removed by that model too, with static permittivities, and its cell is lined up with the clean stack at the far atoms. The PAW files are C, H, N, O and Si_GW. VASP's warning from BRMIX comes once, as a charged cell's run starts from neutral atoms' densities, and is harmless there. Where mixing didn't settle, a run went on by direct minimisation, and any error from FEXCP is that first try's.", "known_errors": "Against measurements, this study's HSE06 values (r²SCAN's at metals) were off on average by 0.32 eV (28.4%) in 55 shifts of atoms at interfaces or defects (with the right sign in 50 of the 51 of 0.3 eV or more), 0.33 eV (12.1%) in 16 shifts between layers (with the right sign in 16 of the 16 of 0.3 eV or more) and 0.42 eV (42% of a typical shift of 1 eV) in 38 lines counted from another element's or from a metal's Fermi level. Our marks are 25% with nine right signs in ten for each of the first two groups, and 0.5 eV for the third. By those, the first misses. Without GeO₂'s values, whose miss led us to change Ge's PAW file, the first group was 0.29 eV (26.6%) off, and the first misses. 49 more measured values have no calculated one. A measured peak's assignment to a bonding is itself often inferred, and some were measured on another shell, as Ga's and Ge's 3d. As a test of the frozen core, HSE06's shifts between gas molecules were set against all-electron ΔSCF in PySCF: C 1s was, on average over 6 shifts, 0.09 eV (2%) off, mostly too large. In r²SCAN, a cell of twice the area moved six shifts in three clean stacks by up to 0.04 eV (4% of a shift of 1 eV), and a 4 × 4 mesh of k-points by up to 0.01. A shift between two layers includes this model's interface dipole. Its error can only be judged from the band offsets, which have the functional's own error too. Over this study's defects the size checks average 0.02, 0.03 and 0.07 eV at charges 0, ±1 and ±2 (about 9, 3 and 6% of the initial-state changes), though far-reaching forms have none. At ±3 and ±4, where few have one, the correction for the defect's images averages 0.4 eV (25%). No higher charge has one, so those are the least sure. ", "conventions": "A shift is positive where the binding energy is higher, and counts from a layer's mean line in the clean stack: C 1s from that of the 4H-SiC. A mean line is that of the layer's regular inner atoms, with their mean initial state and the mean screening of up to three of them. A shift's initial-state part is that of the core's Kohn–Sham level in the ground state, and its final-state part is the rest, which comes from how the hole is screened. Each binding energy is calculated as a difference from the same line in a gas, and put on an absolute scale by the measured C 1s at 290.91 eV in CH₄ (as given in Huang, J. Chem. Theory Comput., 20, 7990, 2024). A shift uses no measured value. The valence edge of 4H-SiC is its bulk's, at the layer's middle in the clean stack, in each functional's own bands, and a crystal's includes spin–orbit coupling. Its distance from this cell's last filled level is our DFT code's, with r²SCAN's for PBEsol. A measurement from the Fermi level is higher by that level's height over the edge. An IAO charge is an atom's charge in our DFT code's intrinsic atomic orbitals, in HSE06, without the hole. Atoms keep their numbers in the clean stack. A depth counts from the plane that divides two layers, which an interface's own atoms can lie on either side of. Interface 1 is the Si face, (0001), of 4H-SiC under nitrided SiO₂. Interface 2 is the C face, (000-1), of 4H-SiC under nitrided SiO₂. Added atoms follow the last. A change is an atom's binding energy with the defect, less its own in the clean stack. Places in Å count from the defect's centre, with z across the layers. A size check is what a cell of twice the area, relaxed again, would add to a line's initial-state part, going by the potential at that atom in our DFT code's HSE06. The values don't include it.", "mean_lines_of_the_clean_stack": [{"line": "C 1s", "layer": "4H-SiC", "inner_atoms": 60, "of_which_a_hole_counts_in_the_mean": 1, "shift_eV": "the zero", "C 1s binding energy from the valence edge of 4H-SiC, eV": {"HSE06": 281.51, "r²SCAN": 281.8, "PBEsol": 282.26}, "standard_deviation_of_their_initial_state_shifts_in_PBEsol_eV": 0.09, "slope_of_the_layer's_initial_state_shifts_along_z_in_PBEsol_eV_per_nm": -0.12, "part of the line that is screening by the other layers, in the continuum model, eV": 0.04}], "the_same_atoms_in_the_clean_stack": [{"atom": "C92", "place": "6.4 Å into the 4H-SiC from interface 1", "bonds_angstrom": {"Si77": 1.88, "Si118": 1.9, "Si107": 1.904, "Si108": 1.907}, "iao_charge": -1.06, "C 1s shift, eV": {"HSE06": 0.03, "r²SCAN": 0.02, "PBEsol": 0.02}, "parts_of_PBEsol's_shift_eV": {"initial_state": 0.07, "final_state": -0.05}}, {"atom": "C91", "place": "6.4 Å into the 4H-SiC from interface 1", "bonds_angstrom": {"Si107": 1.873, "Si76": 1.879, "Si106": 1.881, "Si116": 1.885}, "iao_charge": -1.06, "C 1s shift, eV": {"HSE06": -0.02, "r²SCAN": -0.02, "PBEsol": -0.02}, "parts_of_PBEsol's_shift_eV": {"initial_state": -0.02, "final_state": 0.0}}], "with_the_defect": [{"charge": "0", "net_spin_moment_mu_B": 0, "Fermi levels at which our DFT code's HSE06 has it lowest of the charges that stayed at the defect, in eV over the valence edge of 4H-SiC where that layer comes nearest, in a gap of 3.13 eV": [0.0, 3.13], "place": "5.8 Å into the 4H-SiC from interface 1", "new_bonds_angstrom": {"C91–C284": 1.65, "C92–C284": 1.69, "C94–C284": 1.65, "C122–C284": 1.63}, "atoms_with_a_hole": [{"atom": "C284", "which": "added", "place": "5.8 Å into the 4H-SiC from interface 1", "bonds_angstrom": {"C122": 1.633, "C91": 1.649, "C94": 1.651, "C92": 1.694}, "iao_charge": 0.09, "C 1s shift, eV": {"HSE06": 3.36, "r²SCAN": 3.29, "PBEsol": 3.14}, "parts_of_PBEsol's_shift_eV": {"initial_state": 3.21, "final_state": -0.07}, "size_check_eV": -0.01}, {"atom": "C92", "which": "bonded to the added C", "place": "6.3 Å into the 4H-SiC from interface 1", "bonds_angstrom": {"C284": 1.694, "Si77": 1.911, "Si118": 1.954, "Si108": 1.964}, "iao_charge": -0.78, "C 1s shift, eV": {"HSE06": 0.67, "r²SCAN": 0.63, "PBEsol": 0.62}, "parts_of_PBEsol's_shift_eV": {"initial_state": 0.8, "final_state": -0.18}, "change_eV": {"HSE06": 0.65, "r²SCAN": 0.61, "PBEsol": 0.6}, "parts_of_PBEsol's_change_eV": {"initial_state": 0.74, "final_state": -0.14}, "size_check_eV": -0.02}, {"atom": "C91", "which": "bonded to the added C", "place": "6.3 Å into the 4H-SiC from interface 1", "bonds_angstrom": {"C284": 1.649, "Si76": 1.916, "Si116": 1.93, "Si106": 1.932}, "iao_charge": -0.76, "C 1s shift, eV": {"HSE06": 0.67, "r²SCAN": 0.64, "PBEsol": 0.62}, "parts_of_PBEsol's_shift_eV": {"initial_state": 0.72, "final_state": -0.1}, "change_eV": {"HSE06": 0.69, "r²SCAN": 0.66, "PBEsol": 0.64}, "parts_of_PBEsol's_change_eV": {"initial_state": 0.74, "final_state": -0.1}, "size_check_eV": -0.02}], "near_atoms_angstrom": {"C284": [0.0, 0.0, 0.0], "C122": [-0.01, 0.01, 1.63], "C91": [-0.4, -1.51, -0.53], "C94": [1.49, 0.46, -0.53], "C92": [-1.16, 1.12, -0.53], "Si137": [-1.3, 1.25, 2.19], "Si79": [1.65, 0.51, -2.43], "Si76": [-0.45, -1.67, -2.44], "Si110": [2.9, -0.72, 0.06], "Si116": [0.82, -2.88, 0.07], "Si77": [-1.27, 1.23, -2.44], "Si106": [-2.13, -2.14, 0.06], "Si112": [2.06, 2.22, 0.07], "Si139": [1.64, 0.52, 2.51], "Si136": [-0.45, -1.66, 2.55], "Si118": [-3.0, 0.73, -0.01], "Si108": [-0.84, 2.98, 0.01]}, "PBEsol's initial-state changes of the near atoms' lines, with no hole, eV": {"C122 1s": 0.69, "C91 1s": 0.74, "C94 1s": 0.74, "C92 1s": 0.74, "Si137 2p": -0.06, "Si79 2p": 0.0, "Si76 2p": 0.0, "Si110 2p": 0.02, "Si116 2p": 0.02, "Si77 2p": -0.01, "Si106 2p": 0.06, "Si112 2p": 0.07, "Si139 2p": 0.04, "Si136 2p": 0.06, "Si118 2p": 0.05, "Si108 2p": 0.05}}], "agreement_of_the_functionals_on_the_changes": {"margin": 0.1, "all methods": {"on_each_atom's_sign": {"agree": 2, "disagree": 0}, "on_each_pair's_order": {"agree": 0, "disagree": 0, "too_close_to_tell": 1}}, "r²SCAN against HSE06": {"on_each_atom's_sign": {"agree": 2, "disagree": 0}, "on_each_pair's_order": {"agree": 0, "disagree": 0, "too_close_to_tell": 1}, "mean_difference": -0.035, "mean_absolute_difference_as_percent_of_the_mean_size": 5.2, "mean_absolute_difference_in_changes_between_atoms_as_percent_of_their_mean_size": null}, "PBEsol against HSE06": {"on_each_atom's_sign": {"agree": 2, "disagree": 0}, "on_each_pair's_order": {"agree": 0, "disagree": 0, "too_close_to_tell": 1}, "mean_difference": -0.05, "mean_absolute_difference_as_percent_of_the_mean_size": 7.5, "mean_absolute_difference_in_changes_between_atoms_as_percent_of_their_mean_size": null}}, "median minutes for one hole on 32 CPUs, with each functional starting from the last one's orbitals": {"PBEsol": 3.4, "r²SCAN": 4.2, "HSE06": 22.5}, "run_times": ["single points of the ground state in VASP, in PBEsol, then r²SCAN, then HSE06, 2 runs (283 atoms): 2,586 to 2,717 s each on 32 vCPUs (AMD EPYC).", "single points with a core hole in VASP, in PBEsol, then r²SCAN, then HSE06, 6 runs (283 atoms): 1,479 to 2,062 s each on 32 vCPUs (AMD EPYC, Intel Xeon)."]}